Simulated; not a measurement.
{"formula": "KGd(SO4)2·H2O", "space_group": "P2_1/c", "property": "electric field gradients and quadrupole couplings", "method": {"name": "r²SCAN", "program": "dft", "known_error": "In our tests on 74 crystals, none a known magnet or with a U, 83 quadrupole couplings lay typically 10% from the measured ones, but small ones can be far off, and in four salts with nearly degenerate d orbitals Fe's Mössbauer splittings were mostly 1.6 to 3 times too large."}, "notes": ["The gradients are for atoms at rest. Vzz is the tensor's principal value of largest size. A coupling is the size of eQVzz/h, for the isotope's tabulated quadrupole moment Q (Stone, IAEA, INDC(NDS)-0833, 2021). A site's number counts its element's sites in the structure's order.", "Spin–orbit coupling is left out, which can move the gradients at and beside Gd. In our tests it moved some heavy elements' by next to nothing, and Bi's in Bi₂Se₃ by over half.", "The gradient at Gd is less sure than the known error says: in our tests on three metals, Gd's was 0.4 to 1.6 times the measured one.", "The gradients are those of the magnetic state, whose order, uneven filling of the orbitals or slight distortion can give a site a gradient or an asymmetry that the structure's symmetry forbids. Where it makes a site's atoms differ, the largest is given. An NQR line leaves out the hyperfine field of that order, which would split it.", "Our tests had no ²H. Where water or a CH₃, NH₃ or NH₄ group turns, a measured coupling is an average, and can be far smaller.", "The remaining notes are on the crystal's structure and ground state.", "The gap in r²SCAN is typically 20 to 30% too narrow, by our tests.", "r²SCAN can choose the wrong magnetic order, or give one to a crystal that really has none."], "caution": "The crystal's structure or ground state is in some doubt; see the notes after the results.", "structure": {"cell": {"a": 10.18, "b": 8.283, "c": 10.354, "beta": 118.96}, "sites": [["K", "4e", 0.2075, 0.1702, 0.1853], ["Gd", "4e", 0.2546, 0.6421, 0.0407], ["H", "4e", 0.3201, 0.5136, 0.4783], ["H", "4e", 0.4381, 0.5502, 0.6381], ["S", "4e", 0.051, 0.635, 0.1835], ["S", "4e", 0.4932, 0.206, 0.5959], ["O", "4e", 0.0596, 0.7407, 0.5838], ["O", "4e", 0.0827, 0.7067, 0.3257], ["O", "4e", 0.102, 0.0657, 0.3839], ["O", "4e", 0.1626, 0.5099, 0.2014], ["O", "4e", 0.3356, 0.5762, 0.564], ["O", "4e", 0.3774, 0.6173, 0.8995], ["O", "4e", 0.4006, 0.0938, 0.6298], ["O", "4e", 0.4043, 0.2143, 0.9542], ["O", "4e", 0.4466, 0.6727, 0.283]], "relaxed_in": "r²SCAN", "starting_structure": "a calculated one from the Materials Project"}, "values": {"sites": {"K": {"Vzz_1e21_V_per_m2": -0.98, "asymmetry": 0.65, "Vzz_axis": "at 17° to its shortest bond (to O)", "isotope": "39K", "quadrupole_coupling_size_MHz": 1.42, "highest_NQR_line_MHz": 0.759}, "Gd": {"Vzz_1e21_V_per_m2": 5.48, "asymmetry": 0.77, "isotope": "155Gd", "quadrupole_coupling_size_MHz": 168, "highest_NQR_line_MHz": 92.2}, "H1": {"Vzz_1e21_V_per_m2": 3.88, "asymmetry": 0.1, "isotope": "2H", "quadrupole_coupling_size_MHz": 0.268, "highest_NQR_line_MHz": 0.208}, "H2": {"Vzz_1e21_V_per_m2": 3.74, "asymmetry": 0.13, "isotope": "2H", "quadrupole_coupling_size_MHz": 0.258, "highest_NQR_line_MHz": 0.202}, "S1": {"Vzz_1e21_V_per_m2": -0.53, "asymmetry": 0.43, "isotope": "33S", "quadrupole_coupling_size_MHz": 0.897, "highest_NQR_line_MHz": 0.462}, "S2": {"Vzz_1e21_V_per_m2": -1.99, "asymmetry": 0.37, "isotope": "33S", "quadrupole_coupling_size_MHz": 3.34, "highest_NQR_line_MHz": 1.71}, "O1": {"Vzz_1e21_V_per_m2": 12.8, "asymmetry": 0.09, "isotope": "17O", "quadrupole_coupling_size_MHz": 7.93, "highest_NQR_line_MHz": 2.37}, "O2": {"Vzz_1e21_V_per_m2": 13.6, "asymmetry": 0.02, "isotope": "17O", "quadrupole_coupling_size_MHz": 8.44, "highest_NQR_line_MHz": 2.53}, "O3": {"Vzz_1e21_V_per_m2": 13.6, "asymmetry": 0.05, "isotope": "17O", "quadrupole_coupling_size_MHz": 8.44, "highest_NQR_line_MHz": 2.53}, "O4": {"Vzz_1e21_V_per_m2": 12.8, "asymmetry": 0.14, "isotope": "17O", "quadrupole_coupling_size_MHz": 7.93, "highest_NQR_line_MHz": 2.37}, "O5": {"Vzz_1e21_V_per_m2": -14.1, "asymmetry": 0.75, "isotope": "17O", "quadrupole_coupling_size_MHz": 8.7, "highest_NQR_line_MHz": 2.4}, "O6": {"Vzz_1e21_V_per_m2": 13.8, "asymmetry": 0.14, "isotope": "17O", "quadrupole_coupling_size_MHz": 8.53, "highest_NQR_line_MHz": 2.55}, "O7": {"Vzz_1e21_V_per_m2": 13.7, "asymmetry": 0.05, "isotope": "17O", "quadrupole_coupling_size_MHz": 8.45, "highest_NQR_line_MHz": 2.53}, "O8": {"Vzz_1e21_V_per_m2": 13.0, "asymmetry": 0.08, "isotope": "17O", "quadrupole_coupling_size_MHz": 8.02, "highest_NQR_line_MHz": 2.4}, "O9": {"Vzz_1e21_V_per_m2": 13.5, "asymmetry": 0.11, "isotope": "17O", "quadrupole_coupling_size_MHz": 8.33, "highest_NQR_line_MHz": 2.49}}}, "ground_state": {"method": "r²SCAN", "program": "dft", "energy_above_hull_meV_per_atom": 0, "magnetic_order": "ferromagnetic", "kind_of_order_is_decided_in_this_method": false}, "notes_on_the_results": {"notes": ["The remaining notes are on the crystal's structure and ground state.", "The magnetic order is undecided, since the lowest states are too close to rank with confidence."]}, "run_times": {"this_property": ["r²SCAN single point with electric field gradients (60 atoms, 60 k-points, spin-polarised): 2.3 min on 16 vCPUs (AMD EPYC)."]}}